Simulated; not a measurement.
{"formula": "K2CoS2", "space_group": "Ibam", "property": "effective masses", "method": {"name": "r²SCAN+rVV10 without spin–orbit coupling or phonons, as the bare bands' conductivity masses, averaged over each edge's carriers at 300 K", "program": "The DFT code and BoltzTraP2 26.3.1", "known_error": "We have no test on magnets or on bands as narrow as its electrons' and holes', whose masses depend strongly on the functional, and whose real carriers often hop as small polarons."}, "notes": ["A carrier's mass is the harmonic mean over directions.", "The distance to the next band is the least at one k-point, among the states within 0.1 eV of the edge.", "The moments are held in their order, which a real crystal may have lost at 300 K. Another order, even of nearly the same energy, can halve or double a heavy mass.", "Values are capped at 50 mₑ. A heavier mass is only rough, and the interpolation's noise can make it far too light.", "Coordinates of k are in the reciprocal axes of the conventional cell.", "The remaining notes are on the crystal's structure and ground state.", "Without a U, the gap in r²SCAN+rVV10 of a compound with moments on an open d shell can be several times too narrow.", "r²SCAN+rVV10 can choose the wrong magnetic order, or give one to a crystal that really has none."], "caution": "Some of these results are doubtful; see the notes after them.", "structure": {"cell": {"a": 6.642, "b": 12.521, "c": 6.029}, "sites": [["K", "8j", 0.1629, 0.3533, 0], ["Co", "4a", 0, 0, 0.25], ["S", "8j", 0.184, 0.1008, 0]], "relaxed_in": "r²SCAN+rVV10", "starting_structure": "a calculated one from the Materials Project"}, "values": {"electron_mass_mₑ": 17, "electron_masses_by_direction_mₑ": {"along c": 6.4, "along a": "over 50", "along b": "over 50"}, "electron_density_of_states_mass_mₑ": 23, "effective_density_of_conduction_states_at_300_K_per_cm3": 2.8e+21, "conduction_bottom_at": "zone-boundary point k = (0.5, 0.5, 0.5)", "distance_to_the_next_conduction_band_of_its_spin_eV": 0.0, "hole_mass_mₑ": 3.7, "hole_masses_by_direction_mₑ": {"along c": 1.3, "along a": 40, "along b": "over 50"}, "hole_density_of_states_mass_mₑ": 9.4, "effective_density_of_valence_states_at_300_K_per_cm3": 7.3e+20, "valence_top_at": "zone-boundary point k = (0.5, 0, 0.5)", "distance_to_the_next_valence_band_of_its_spin_eV": 0.05}, "ground_state": {"method": "r²SCAN+rVV10", "program": "dft", "energy_above_hull_meV_per_atom": 0, "magnetic_order": "antiferromagnetic"}, "notes_on_the_results": {"notes": ["Electrons, whose edge lies at the zone-boundary point k = (0.5, 0.5, 0.5): 6.37 mₑ along c, 62 along a and 120 along b, with a harmonic mean of 16.5. Their density-of-states mass, with all bands and valleys, is 23.1 mₑ. At the edge's own wavevector, the next band of its spin lies 0.09 eV higher. Among the states within 0.1 eV of the edge, that vertical distance falls to zero.", "The valence band comes within 0.02 eV of its top at the zone-boundary point k = (0.5, 0.5, 0.5) too.", "Holes, whose edge lies at the zone-boundary point k = (0.5, 0, 0.5): 1.27 mₑ along c, 39.6 along a and 1100 along b, with a harmonic mean of 3.70. Their band comes within 0.02 eV of that edge at the zone-boundary point k = (0.5, 0.5, 0.5), where the gap counts as direct. Their density-of-states mass, with all bands and valleys, is 9.45 mₑ. At the edge's own wavevector, the next band of its spin lies 0.15 eV lower. Among the states within 0.1 eV of the edge, that vertical distance falls to about 0.05 eV.", "HSE06 puts the conduction bottom at zone-boundary point k = (0.5, 0, 0.5), so the electrons' masses may differ from these.", "The gap of these bands, 1.58 eV, is well under HSE06's, 3.70, but HSE06 can overstate the gaps of such compounds, so either may be the nearer."]}, "run_times": {"this_property": ["r²SCAN+rVV10 single point with band energies, 6 runs (10 atoms, 147 k-points, spin-polarised): from 10 s (bands at 2 k-points) to 49 s (bands at 320 k-points) on 16 vCPUs (AMD EPYC), summing to 3.2 min.", "BoltzTraP2, band interpolation and Boltzmann transport (10 atoms, 10 bands, 559 irreducible k-points): 7 s on 4 vCPUs (Intel Xeon).", "Together these used 51 vCPU-minutes."]}}